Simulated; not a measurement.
{"formula": "CaCuPtO4", "space_group": "Imma", "property": "relaxed structure and formation energy", "method": {"name": "r²SCAN+U (U = 3 eV on Cu)", "program": "our DFT code", "known_error": "On oxides, oxysalts and halides of mono- and divalent Cu in our tests, each left out of the fit of its elements' energies, it missed measured formation enthalpies by 0.02 eV per atom on average. Its competing phases and elements may have used any of our builds. Put on one zero, their energies agreed within 0.13 meV per atom in nine of ten, but about one magnetic run in fifty ended in another state."}, "notes": ["A learned potential took the relaxation's first steps, and DFT finished it. No distortion of lower symmetry was looked for, except any that an order of spins or orbitals brings, so the crystal may be unstable against one.", "The values with spin–orbit coupling rest on a further run, with no atom moved and the spins started along c. All the others leave it out. In our tests on six compounds, our DFT code and VASP differed by 0.01 eV per atom on average in the coupling's effect on the formation energy.", "The hull is built from a list of measured and predicted phases of these elements, in the same method. Most of those were relaxed by a learned potential and then loosely by DFT, which in a few left the potential's cell as it was.", "The energies of the metals with a U, and of O₂, F₂ and Cl₂, each have a shift that is fitted to measured formation enthalpies.", "A label such as O1 counts that element's sites, in the structure's order.", "The formation energy is relative to fcc Ca, Cu's fitted energy, fcc Pt and O₂'s fitted energy.", "Our list of phases has no other structure of this formula, so none was compared.", "Its gap is called direct or indirect in the zone of the magnetic cell, which is twice as large as the crystal's primitive cell and folds its bands.", "In our tests on ten oxides and oxychlorides of divalent Cu, the gap in r²SCAN with a U missed measured ones by 0.4 eV on average, and was from 1.0 too narrow to 0.4 too wide.", "r²SCAN+U can choose the wrong magnetic order, or give one to a crystal that really has none.", "Where Cu is beyond divalent, the gap and the moments can be false: r²SCAN with a U gave both to LaCuO₃, whose films are paramagnetic metals (Wang et al., arXiv:2504.07369, 2025)."], "caution": "Some of these results are doubtful; see the notes after them.", "values": {"formation_energy_eV_per_atom": -1.502, "energy_above_hull_meV_per_atom": 75, "band_gap_eV": 1.65, "gap_is_direct": false, "least_direct_gap_eV": 1.71, "density_g_per_cm3": 6.79, "volume_Å3_per_atom": 12.67, "magnetic_order": "antiferromagnetic", "kind_of_order_is_decided_in_this_method": true, "net_moment_μB_per_formula_unit": 0.0, "formation_energy_with_spin_orbit_eV_per_atom": -1.515, "band_gap_with_spin_orbit_eV": 1.6, "dimensions_of_bonding": 3, "is_polar": false, "nearest_neighbours_Å": {"Cu–O": 2.01, "Pt–O": 2.02, "Ca–O": 2.19}, "neighbours": {"Ca": "4 O (2 at 2.19 and 2 at 2.22 Å) [CaO₄ tetrahedron, angles 101 to 111°]", "Cu": "6 O (4 at 2.01 and 2 at 2.48 Å)", "Pt": "6 O (4 at 2.02 and 2 at 2.03 Å) [PtO₆ octahedron, angles 79 to 101°]", "O1": "2 Cu at 2.01 Å, 1 Pt at 2.03 Å and 1 Ca at 2.22 Å", "O2": "2 Pt at 2.02 Å, 1 Ca at 2.19 Å and 1 Cu at 2.48 Å"}, "shortest_distances_of_other_pairs_Å": {"Cu–Cu": 2.97, "Pt–Pt": 3.12, "Cu–Pt": 3.22, "Ca–Ca": 3.49, "Ca–Cu": 3.58, "Ca–Pt": 3.65}, "lowest_mixture_of_other_formulas": [{"formula": "CaPtO3", "space_group": "Cmcm", "share_of_atoms": 0.714, "formation_energy_eV_per_atom": -1.882, "structure_is_from": "the Materials Project"}, {"formula": "CuO", "space_group": "C2/c", "share_of_atoms": 0.286, "formation_energy_eV_per_atom": -0.813, "structure_is_from": "the Materials Project"}], "energy_above_that_mixture_meV_per_atom": 75}, "structure": {"cell": {"a": 5.949, "b": 6.248, "c": 9.541}, "sites": [["Ca", "4e", 0, 0.25, 0.6545], ["Cu", "4c", 0.25, 0.25, 0.25], ["Pt", "4a", 0, 0, 0], ["O", "8h", 0, 0.0407, 0.2111], ["O", "8i", 0.215, 0.25, 0.9914]], "relaxed_in": "r²SCAN+U (U = 3 eV on Cu)", "before_relaxation": {"source": "a calculated one from the Alexandria database", "space_group": "Imma", "cell": {"a": 6.063, "b": 6.357, "c": 9.576}, "sites": [["Ca", "4e", 0, 0.25, 0.6601], ["Cu", "4c", 0.25, 0.25, 0.25], ["Pt", "4a", 0, 0, 0], ["O", "8h", 0, 0.0467, 0.2119], ["O", "8i", 0.2112, 0.25, 0.9807]]}}, "notes_on_the_results": {"notes": ["Through its 4 O, Ca shares corners with 6 Cu and 6 Pt. Through its 6 O, Cu shares edges with 2 Cu and 4 Pt, and corners with 6 Ca. Through its 6 O, Pt shares edges with 4 Cu and 2 Pt, and corners with 6 Ca.", "Occupations of the d shells' natural orbitals, out of 1 for each spin, with U = 3 eV on Cu: Cu, majority 1.00 × 3, 0.99 × 2 and minority 1.00 × 3, 0.99, 0.37.", "The electrons with a U may settle in several states, and this is the lowest that a search found in this cell."]}, "run_times": {"relaxation_and_ground_state": ["The learned potential PET-MAD, first guess at the structure, which DFT may not use (14 atoms): 15 s on 4 vCPUs (Intel Xeon).", "Our DFT code, r²SCAN+U single point, 11 runs: from 8 s (14 atoms, 48 k-points, light settings) to 34 s (28 atoms, 24 k-points, spin-polarised, light settings) on 4 vCPUs (AMD EPYC), summing to 3.3 min.", "Our DFT code, r²SCAN+U single point, 8 runs (spin-polarised): from 12 s (28 atoms, 32 k-points, light settings) to 41 s (28 atoms, 128 k-points) on 16 vCPUs (AMD EPYC), summing to 2.7 min.", "Our DFT code, r²SCAN+U search for the lowest filling of the orbitals, 2 runs (spin-polarised, light settings): 16 s (14 atoms, 16 k-points) and 31 s (28 atoms, 8 k-points) on 4 vCPUs (AMD EPYC).", "Our DFT code, r²SCAN+U relaxation (14 atoms, 48 k-points, spin-polarised, 8 steps): 14 s on 16 vCPUs (AMD EPYC).", "Our DFT code, r²SCAN+U single point with band energies, 4 runs (28 atoms, spin-polarised): from 17 s (18 k-points, bands at 10 k-points) to 85 s (128 k-points, bands at 76 k-points) on 16 vCPUs (AMD EPYC), summing to 3.5 min.", "Our DFT code, r²SCAN+U+SOC single point with band energies (28 atoms, 18 k-points, bands at 10 k-points): 38 s on 16 vCPUs (AMD EPYC).", "Together these used 2.2 vCPU-hours."]}}